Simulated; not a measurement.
{"formula": "AlTi3N4", "space_group": "Pm-3m", "property": "surface energy and work function", "of": {"face": "(1 0 0)", "terminations": ["AlTiN2, with Ti2N2 at 2.10 Å beneath it as cut", "Ti2N2, with AlTiN2 at 2.10 Å beneath it as cut"]}, "method": {"name": "r²SCAN on a slab", "program": "dft", "known_error": "In our r²SCAN tests, work functions were 0.2 eV too low on average and up to 0.7 (37 faces of 16 crystals), and five elements' mean surface energies within 21% of measurement; compounds' are untested."}, "notes": ["The surface stress is rough: in our test on one face of a metal, it went from 0.8 to 1.9 N/m with the mesh and the thickness.", "The cut breaks 22.7 Al–Ti (2.97 Å), 22.7 Ti–Ti (2.97 Å), 17.0 Ti–N (2.10 Å) and 5.7 Al–N (2.10 Å) bonds per nm², for the two new faces together.", "The slab's two sides differ, so its energy and stress are their means, and any pair of numbers is in the order of the terminations.", "The slab is bare and stoichiometric. A learned potential (PET-OMat) chose its cut and starting positions, from which r²SCAN relaxed it, with its middle held. A reconstruction may have been missed, and no other thickness was tried."], "caution": "Some of these results are doubtful; see the notes after them.", "values": {"mean_surface_energy_J_per_m2": 1.39, "work_function_eV": [2.72, 2.46], "mean_tensile_surface_stress_averaged_over_directions_N_per_m": 4.3, "outer_atoms_move_out_from_slab_middle_A": [{"Al": -0.08, "Ti": -0.14, "N": 0.05}, {"Ti": -0.12, "N": {"least": -0.15, "greatest": 0.14}}]}, "structure": {"cell": {"a": 4.201}, "sites": [["Al", "1a", 0, 0, 0], ["Ti", "3c", 0, 0.5, 0.5], ["N", "1b", 0.5, 0.5, 0.5], ["N", "3d", 0.5, 0, 0]], "relaxed_in": "r²SCAN", "starting_structure": "an ordered model of a disordered alloy, made by putting other elements into a structure from the Materials Project or the Crystallography Open Database and relaxing it with the learned potential PET-OMat", "slab": {"atoms": 24, "thickness_A": 12.6, "surface_cell": {"a": 4.2, "b": 4.2, "gamma": 90.0}}}, "ground_state": {"method": "r²SCAN", "program": "dft", "energy_above_hull_meV_per_atom": 169, "magnetic_order": "none"}, "notes_on_the_results": {"notes": ["The final run, on a finer mesh than the relaxation's, leaves forces of up to 0.12 eV/Å, so the moves are rough."]}, "run_times": {"this_property": ["The learned potential PET-OMat, first guess at the structure, which DFT may not use (8 atoms): 10 s on 4 vCPUs (AMD EPYC).", "The learned potential PET-OMat, screening and relaxations of candidate slabs, 3 runs (at most 112 atoms): from 30 s to 67 s (both of those: 1 face) on 16 vCPUs, summing to 2.5 min.", "r²SCAN relaxation in a fixed cell, 4 runs (cell with vacuum): from 15 s (24 atoms, 81 k-points, 5 steps) to 88 s (48 atoms, 36 k-points, 7 steps) on 16 vCPUs (AMD EPYC), summing to 3.5 min.", "r²SCAN single point, 4 runs (cell with vacuum): from 8 s (24 atoms, 169 k-points) to 63 s (48 atoms, 78 k-points) on 16 vCPUs (AMD EPYC), summing to 2.8 min.", "r²SCAN single point, 3 runs (8 atoms): from 15 s (2,704 k-points) to 36 s (2,860 k-points) on 4 vCPUs (AMD EPYC), summing to 83 s.", "Together these used 2.4 vCPU-hours.", "These runs were for 4 cuts of its faces together."]}}